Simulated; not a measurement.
{"formula": "K2AgPdF6", "space_group": "Fm-3m", "property": "magnetic ordering temperature, exchange couplings and magnons", "method": {"name": "r²SCAN linear response, with a classical Monte Carlo", "program": "The DFT code and UppASD 6.0.2"}, "notes": ["These values belong to the calculated collinear order, which may well not be the real one, and another order would have others.", "The spins are turned slightly, with all the electrons free to relax, and the energy is mapped on E = −Σ J e·e over pairs of unit vectors, so a positive J favours parallel spins.", "The Curie–Weiss temperature is much rougher than an ordering temperature, and can have the wrong sign where couplings compete.", "A coupling's neighbours are the number of such pairs that an atom of its first site has, on average.", "The remaining notes are on the crystal's structure and ground state.", "Without a U, r²SCAN can turn an insulating oxide or halide with moments into a metal.", "r²SCAN can give a metal moments that are too large, or that the real one lacks, and can choose the wrong order."], "caution": "Some of these results are doubtful; see the notes after them.", "structure": {"cell": {"a": 8.601}, "sites": [["K", "8c", 0.25, 0.25, 0.25], ["Ag", "4a", 0, 0, 0], ["Pd", "4b", 0.5, 0.5, 0.5], ["F", "24e", 0.2605, 0, 0]], "relaxed_in": "r²SCAN", "starting_structure": "a calculated one from the Materials Project"}, "values": {"curie_temperature_K": 397, "mean_field_temperature_K": 479, "curie_weiss_temperature_K": 479, "model_keeps_the_order": true, "magnon_bandwidth_meV": 307, "spin_wave_stiffness_meV_Å2": 1750, "exchange_stiffness_pJ_per_m": 4.4, "mean_spins_with_what_they_induce_μB": {"Pd": 1.0}, "chief_couplings": [{"pair": "Pd–Pd", "distance_Å": 6.08, "neighbours": 12, "J_meV": 8.7}, {"pair": "Pd–Pd", "distance_Å": 8.6, "neighbours": 6, "J_meV": 4.3}, {"pair": "Pd–Pd", "distance_Å": 10.53, "neighbours": 24, "J_meV": -0.41}]}, "ground_state": {"method": "r²SCAN", "program": "dft", "energy_above_hull_meV_per_atom": 13, "magnetic_order": "ferromagnetic"}, "notes_on_the_results": {"notes": ["An oxide or a halide without a gap is often a false metal, whose couplings can be far from the real crystal's.", "In this calculation it is a metal. The moment on Ag (0.12 μB) counts as induced, and not as a spin. Induced moments are by Hirshfeld's partitioning.", "All of one atom's couplings add up to: Pd +124 meV. The model fades them out between 12 and 24 Å, and each sum is of the faded ones, though the chief couplings are given whole.", "In the model this order is stable against every small turn, so no spiral, canting or other order lies lower.", "Moments this small change their size as they turn, which the model leaves out, so the temperatures may be wrong by a factor of two or more.", "The magnons are from linear spin-wave theory without anisotropy. The higher magnons would be broadened by the electrons' spin flips. The model holds these small moments at a fixed size, so its magnons may be far off.", "The response is on a k-mesh of 512 points, with a smearing of 0.1 eV.", "A metal's distant couplings converge slowly. In our test on 142 metals of up to 16 atoms, by the force theorem, a k-mesh 1.5 times as fine, with the couplings faded out by 36 Å, changed the mean-field temperature by a median 1%. It changed those stiffnesses and magnon speeds that we would give as values by a median 3%, and one in ten by over 14%, and it reversed the order's stability against small turns in 9 of the metals.", "The remaining notes are on the crystal's structure and ground state.", "The Pd ions lie on a symmetry axis and, by a rough count from the net moment, may have their d level partly filled. Uniform strains that split it led to no clearly lower state, but no run started from a Jahn–Teller distortion that alternates from ion to ion. So r²SCAN could have missed a gap that needs such a distortion, or an order of the orbitals or charges."]}, "run_times": {"this_property": ["r²SCAN single point (10 atoms, 5×5×5 k-mesh, spin-polarised, light settings): 9 s on 4 vCPUs (Intel Xeon).", "r²SCAN single point with exchange couplings (10 atoms, 8×8×8 k-mesh, spin-polarised): 6.0 min on 4 vCPUs (Intel Xeon).", "UppASD, classical Heisenberg Monte Carlo temperature scan with the model's ground state and spin waves (1 spin and 184 couplings per cell, supercells of some thousands of spins): 2.5 min on 2 vCPUs (Intel Xeon).", "Together these used 30 vCPU-minutes."]}}